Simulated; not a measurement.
{"formula": "C14H18O2", "space_group": "P-1", "property": "spin–orbit splittings at the band edges", "method": {"name": "r²SCAN with spin–orbit coupling", "program": "dft", "known_error": "In our tests on 11 semiconductors with no atom heavier than tellurium, r²SCAN's split-off energies were typically 5% under the measured ones (in Carrier and Wei, arXiv:cond-mat/0403409), while its gaps are usually too narrow, and its spin splittings have had only one test against measurement (Sakano et al., arXiv:1205.3005)."}, "notes": ["The bands, and so the gap, were made self-consistent with spin–orbit coupling, with no atom moved.", "The crystal has an inversion, which with time reversal keeps every level twofold, so no band's spins are split.", "Coordinates of k are in the reciprocal axes of the conventional cell.", "The remaining notes are on the crystal's structure and ground state.", "In a crystal of molecules, the gap in r²SCAN+rVV10 was typically 35 to 45% narrower than by G₀W₀ in our tests."], "values": {"r²SCAN_gap_without_the_coupling_eV": 3.0, "r²SCAN_gap_with_the_coupling_eV": 3.0, "valence_top_at": "zone-boundary point k = (0, 0.5, −0.5)", "conduction_bottom_at": "Γ", "valence_spin_splitting_meV": 0, "valence_spin_splitting_coefficient_α_eV_Å": 0, "conduction_spin_splitting_meV": 0, "conduction_spin_splitting_coefficient_α_eV_Å": 0}, "structure": {"cell": {"a": 6.433, "b": 8.248, "c": 11.695, "alpha": 101.41, "beta": 97.14, "gamma": 111.36}, "sites": [["C", "2i", 0.0053, 0.3135, 0.2222], ["C", "2i", 0.0155, 0.2473, 0.9758], ["C", "2i", 0.1204, 0.1966, 0.2548], ["C", "2i", 0.1639, 0.8409, 0.5133], ["C", "2i", 0.18, 0.8393, 0.9941], ["C", "2i", 0.17, 0.4686, 0.1818], ["C", "2i", 0.2184, 0.7952, 0.8704], ["C", "2i", 0.2177, 0.3981, 0.0603], ["C", "2i", 0.2419, 0.7927, 0.4003], ["C", "2i", 0.3475, 0.2573, 0.2933], ["C", "2i", 0.3511, 0.6582, 0.3977], ["C", "2i", 0.3944, 0.5745, 0.2775], ["C", "2i", 0.4303, 0.2802, 0.7649], ["C", "2i", 0.4996, 0.4447, 0.309], ["H", "2i", 0.0114, 0.2578, 0.4988], ["H", "2i", 0.0155, 0.0569, 0.2495], ["H", "2i", 0.0417, 0.6285, 0.6972], ["H", "2i", 0.0309, 0.2084, 0.8841], ["H", "2i", 0.088, 0.5615, 0.1709], ["H", "2i", 0.1616, 0.9746, 0.5264], ["H", "2i", 0.2518, 0.5554, 0.439], ["H", "2i", 0.2667, 0.8318, 0.5913], ["H", "2i", 0.3191, 0.9461, 0.0619], ["H", "2i", 0.279, 0.5101, 0.0189], ["H", "2i", 0.3122, 0.9193, 0.8459], ["H", "2i", 0.3283, 0.7199, 0.8664], ["H", "2i", 0.2751, 0.206, 0.6953], ["H", "2i", 0.3587, 0.3531, 0.0718], ["H", "2i", 0.3809, 0.3408, 0.8428], ["H", "2i", 0.4237, 0.1675, 0.3165], ["H", "2i", 0.5158, 0.7297, 0.4623], ["H", "2i", 0.4975, 0.8127, 0.2118], ["O", "2i", 0.2165, 0.8591, 0.3183], ["O", "2i", 0.2951, 0.4997, 0.6477]], "relaxed_in": "r²SCAN+rVV10", "starting_structure": "a measured one from the Crystallography Open Database"}, "ground_state": {"method": "r²SCAN+rVV10", "program": "dft", "energy_above_hull_meV_per_atom": 159, "magnetic_order": "none"}, "notes_on_the_results": {"notes": ["Without the coupling, the valence edge at the zone-boundary point k = (0, 0.5, −0.5) has three levels within 169 meV. With it, the second pair of levels there lies 111 meV lower than the first, and the third 169 meV lower. The closest fit to one threefold level has a split-off energy of under 1 meV. That doesn't count as a value, since unrelated levels can fit so small an energy by chance.", "Without the coupling, the conduction edge isn't a threefold level that lies clear of the other bands, so it gets no split-off energy.", "The remaining notes are on the crystal's structure and ground state.", "Its volume ends 9% smaller than in the measured structure from which it began. The calculation leaves out thermal and zero-point expansion."]}, "run_times": {"this_property": ["r²SCAN single point, 2 runs (68 atoms): 8 s (24 k-points) and 18 s (80 k-points) on 16 vCPUs (AMD EPYC).", "r²SCAN single point with band energies, 3 runs (68 atoms, 24 k-points): from 11 s (bands at 15 k-points) to 19 s (bands at 109 k-points) on 16 vCPUs (AMD EPYC), summing to 48 s.", "r²SCAN+SOC single point with band energies (68 atoms, 24 k-points, with a search for the band edges over many further k-points): 88 s on 16 vCPUs (AMD EPYC).", "Together these used 43 vCPU-minutes."]}}